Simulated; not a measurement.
{"material": "amorphous As₁₃Ge₁₃Se₇₄", "family": "infrared chalcogenide glasses", "design": {"base": "Se", "second": "As", "second_percent": 13, "third": "Ge", "third_percent": 13, "fourth": null, "fourth_percent": 0}, "nominal_atomic_percent": {"As": 13.0, "Ge": 13.0, "Se": 74.0}, "method": "One cell of this glass, which learned potentials quenched from the melt and DFT then relaxed. One cell's values scatter about the glass's. The melts were cooled under a load, which was chosen to bring six trial glasses near their measured densities. So fast a quench leaves more disorder than a real glass has, and the composition may really crystallise or unmix. VASP then calculated the cells in r²SCAN+rVV10 at one k-point, without spin. A cell counts as relaxed if no force is over 0.15 eV/Å. A learned potential proposes how the ions follow a strain or a field, and directions in which it slides are pinned. That can leave one cell's modulus a fifth too high. The moduli are Voigt's averages, an upper bound. Neighbours are counted within 0.4 Å of the sum of their covalent radii but not across four-membered rings, and their means are over the atoms. The mean bond length averages each kind of bond's median. The formation energy is from the elements' crystals and molecules, whose runs had their own cutoff and k-meshes, with no correction. The electrons' responses are plain r²SCAN's. The spectrum is of independent electrons on a finer mesh, with the empty bands raised by HSE06's shift. Tauc's line is fitted where α is 100,000 to 400,000 per cm. The index is at 1550 nm, from that spectrum alone. The index leaves out the defects' absorption, below the Tauc gap or under 0.25 eV in r²SCAN. A nearly gapless cell's index can be a fifth from the others'.", "check_against_measurements": {"summary": "Against measurements on chalcogenide films and glasses, this method's mean error, and its root-mean-square error in a change, were: density 3% low and 4% (32 cases, and 1 with no value); Young's modulus 14% low and 20% (32 cases); index 7% high and 11% (18 cases); dielectric constant κ 4% high and 24% (8 cases, and 2 with no value); Tauc gap 22% low and 29% (27 cases). Over amorphous materials of all sorts, they were 1% high and 2% for 50 bond lengths, and 1% high and 13% for 53 coordination numbers. Between like materials the Tauc gap did no better than predicting no change. There were too few cases to judge dielectric constant κ. No formation energy or thermal conductivity was compared.", "properties": {"density": {"bar": "met", "least_change_taken_as_resolved": "10%"}, "Young's modulus": {"bar": "missed, with an error in a change of 20%, against a bar of 13% and 44% for predicting no change", "least_change_taken_as_resolved": "22%"}, "refractive index": {"bar": "missed, with an error in a change of 11%, against a bar of 3.5% and 22% for predicting no change", "least_change_taken_as_resolved": "13%"}, "mean bond length": {"bar": "missed, with an error in a change of 2.7% among films, against a bar of 2% and 22% for predicting no change", "least_change_taken_as_resolved": "4%"}, "mean coordination number": {"bar": "missed, with an error in a change of 13% (15% among films), against a bar of 10% and 69% for predicting no change", "least_change_taken_as_resolved": "17%"}}, "failed": {"Tauc gap, between like materials": "an error in a change of 29%, against a bar of 9% and 24% for predicting no change"}}, "atoms_in_the_cell": {"As": 14, "Ge": 13, "Se": 76}, "density_g_per_cm3": 4.163, "youngs_modulus_gpa": 12.603, "mean_coordination": 2.388, "mean_bond_length_angstrom": 2.389, "formation_energy_ev_per_atom": -0.08, "static_dielectric_constant": 7.648, "refractive_index": 2.498, "tauc_gap_ev": 1.814, "bulk_modulus_gpa": 10.337, "shear_modulus_gpa": 4.859, "electronic_dielectric_constant": 6.181, "hse06_gap_between_levels_at_gamma_ev": 2.109, "failures": [], "structure_from_the_learned_potential": {"cubic_cell_side_angstrom": 14.632, "positions_angstrom": {"As": [[0.441, 4.928, 3.503], [3.974, 13.815, 6.497], [1.075, 3.908, 13.084], [6.412, 9.965, 7.578], [5.912, 9.501, 11.314], [1.037, 12.711, 14.21], [10.209, 1.183, 11.084], [14.375, 8.461, 3.474], [8.606, 7.266, 14.336], [3.524, 8.875, 5.921], [12.266, 6.892, 13.084], [13.929, 11.882, 11.439], [8.491, 12.061, 11.597], [7.04, 3.233, 1.383]], "Ge": [[3.811, 2.245, 13.337], [13.291, 2.175, 2.424], [11.099, 12.75, 9.474], [10.558, 0.343, 3.719], [6.143, 5.134, 13.261], [4.77, 12.685, 9.619], [8.278, 3.081, 8.25], [0.034, 5.441, 6.616], [1.858, 9.725, 1.028], [11.248, 8.693, 3.715], [13.992, 6.575, 9.964], [5.061, 1.717, 8.555], [7.201, 13.904, 2.88]], "Se": [[11.589, 1.788, 7.863], [3.084, 9.078, 8.298], [10.273, 10.808, 10.553], [3.946, 13.253, 3.143], [9.333, 14.34, 9.382], [11.166, 5.134, 11.822], [3.401, 8.499, 2.369], [9.531, 7.947, 6.777], [9.82, 13.102, 13.321], [8.709, 10.131, 6.789], [2.636, 3.528, 0.305], [2.893, 6.687, 8.608], [14.506, 10.683, 9.383], [11.425, 2.532, 3.872], [0.772, 6.603, 0.85], [13.111, 4.461, 10.689], [14.157, 12.259, 7.712], [4.313, 6.244, 12.256], [0.367, 3.535, 8.032], [12.492, 13.579, 3.588], [6.042, 2.814, 12.771], [13.62, 2.048, 6.831], [1.972, 5.629, 5.233], [4.832, 8.35, 13.159], [11.865, 12.095, 7.287], [10.578, 10.787, 2.84], [12.884, 13.842, 10.59], [9.081, 0.285, 1.859], [8.136, 6.022, 12.34], [5.194, 7.166, 6.421], [6.367, 12.398, 1.23], [9.326, 14.412, 5.655], [1.861, 0.129, 0.498], [9.256, 3.571, 0.487], [6.978, 1.388, 7.214], [12.856, 3.572, 0.535], [12.884, 8.254, 11.173], [5.598, 6.429, 4.229], [8.749, 3.021, 10.576], [12.931, 9.393, 5.208], [3.063, 6.349, 1.381], [8.987, 9.926, 1.386], [8.819, 0.561, 12.966], [6.812, 12.157, 8.517], [13.752, 7.3, 7.742], [2.889, 12.497, 8.198], [8.014, 12.678, 4.729], [9.495, 7.275, 4.526], [3.045, 11.446, 14.62], [13.958, 2.291, 13.544], [6.171, 5.461, 0.997], [7.45, 3.383, 3.778], [4.043, 0.071, 14.222], [0.223, 10.617, 2.484], [3.203, 1.383, 7.169], [1.279, 13.186, 11.869], [13.102, 5.29, 4.851], [13.234, 14.563, 1.587], [5.291, 0.605, 3.36], [2.262, 2.461, 11.54], [9.924, 5.716, 1.091], [5.288, 4.106, 4.351], [5.126, 0.274, 10.478], [0.983, 8.363, 13.92], [6.853, 4.985, 8.219], [5.028, 3.99, 9.34], [7.538, 10.252, 12.912], [12.572, 7.602, 2.087], [2.312, 13.636, 4.794], [0.712, 2.522, 3.569], [6.888, 10.38, 2.324], [5.119, 10.653, 5.638], [4.249, 11.276, 11.442], [10.185, 3.553, 6.933], [1.679, 6.501, 10.577], [10.482, 8.466, 13.388]]}}, "structure_relaxed_by_dft": {"cubic_cell_side_angstrom": 14.719, "positions_angstrom": {"As": [[0.465, 4.963, 3.524], [4.006, 13.834, 6.559], [1.076, 4.007, 13.11], [6.452, 10.017, 7.593], [5.896, 9.548, 11.422], [1.031, 12.843, 14.335], [10.213, 1.097, 11.214], [14.434, 8.477, 3.487], [8.689, 7.3, 14.381], [3.568, 8.828, 5.978], [12.335, 6.885, 13.134], [14.048, 11.939, 11.545], [8.552, 12.093, 11.704], [7.162, 3.273, 1.421]], "Ge": [[3.81, 2.278, 13.401], [13.392, 2.263, 2.423], [11.169, 12.764, 9.544], [10.635, 0.39, 3.653], [6.174, 5.14, 13.365], [4.734, 12.69, 9.705], [8.311, 3.04, 8.372], [0.089, 5.495, 6.702], [1.856, 9.836, 1.058], [11.275, 8.712, 3.699], [14.124, 6.62, 10.014], [5.103, 1.635, 8.642], [7.262, 14.029, 2.889]], "Se": [[11.652, 1.821, 7.938], [3.095, 9.034, 8.352], [10.329, 10.83, 10.632], [4.021, 13.385, 3.183], [9.418, 14.387, 9.434], [11.229, 5.232, 11.761], [3.357, 8.569, 2.404], [9.622, 8.146, 6.773], [9.829, 13.124, 13.472], [8.733, 10.3, 6.781], [2.646, 3.63, 0.24], [2.918, 6.629, 8.615], [14.636, 10.728, 9.487], [11.534, 2.57, 3.903], [0.793, 6.685, 0.734], [13.188, 4.507, 10.654], [14.234, 12.281, 7.808], [4.36, 6.288, 12.343], [0.397, 3.574, 8.115], [12.538, 13.703, 3.338], [6.066, 2.811, 12.874], [13.674, 2.138, 6.9], [2.004, 5.643, 5.277], [4.806, 8.389, 13.266], [11.935, 12.027, 7.39], [10.651, 10.799, 2.77], [12.953, 13.865, 10.67], [9.078, 0.425, 1.846], [8.173, 6.003, 12.426], [5.295, 7.159, 6.412], [6.433, 12.513, 1.23], [9.442, 14.516, 5.614], [1.819, 0.202, 0.496], [9.36, 3.636, 0.447], [7.047, 1.316, 7.339], [12.983, 3.776, 0.604], [13.073, 8.304, 11.276], [5.517, 6.421, 4.179], [8.825, 2.997, 10.681], [12.955, 9.401, 5.205], [3.069, 6.453, 1.315], [8.98, 9.936, 1.385], [8.762, 0.449, 13.051], [6.802, 12.177, 8.641], [13.906, 7.39, 7.799], [2.884, 12.5, 8.249], [8.15, 12.77, 4.693], [9.461, 7.4, 4.553], [3.053, 11.621, 0.126], [13.994, 2.461, 13.664], [6.259, 5.506, 1.009], [7.641, 3.558, 3.791], [4.027, 0.135, 14.371], [0.163, 10.642, 2.505], [3.251, 1.319, 7.229], [1.301, 13.26, 11.984], [13.241, 5.324, 4.936], [13.23, 0.109, 1.39], [5.364, 0.665, 3.381], [2.271, 2.504, 11.6], [9.992, 5.76, 1.101], [5.438, 4.083, 4.391], [5.107, 0.196, 10.572], [0.995, 8.52, 13.984], [6.844, 4.915, 8.332], [5.011, 3.897, 9.442], [7.562, 10.294, 12.999], [12.632, 7.555, 2.122], [2.372, 13.722, 4.82], [0.731, 2.542, 3.594], [6.914, 10.507, 2.352], [5.099, 10.683, 5.692], [4.234, 11.327, 11.573], [10.179, 3.529, 6.996], [1.732, 6.467, 10.614], [10.541, 8.483, 13.378]]}}, "run_times": ["melt and quench on a learned NEP in LAMMPS, and an anneal on PET-MAD-S 1.6, 6 runs (97 to 103 atoms): 1,355 to 1,510 s each on 4 vCPUs (AMD EPYC).", "r²SCAN+rVV10 relaxation in VASP, 6 runs (97 to 103 atoms): 477 to 3,151 s each on 16 vCPUs (AMD EPYC, Intel Xeon).", "r²SCAN response to a field in VASP, 4 runs (97 to 103 atoms): 1,748 to 3,655 s each on 16 vCPUs (AMD EPYC).", "r²SCAN+rVV10 force constants in VASP, 4 runs (97 to 103 atoms): 360 to 861 s each on 16 vCPUs (AMD EPYC, Intel Xeon).", "r²SCAN+rVV10 elastic constants in VASP, 6 runs (97 to 103 atoms): 619 to 3,198 s each on 16 vCPUs (AMD EPYC, Intel Xeon).", "HSE06 levels in VASP, 4 runs (97 to 103 atoms): 188 to 339 s each on 16 vCPUs (AMD EPYC).", "r²SCAN optical spectrum in VASP, 4 runs (97 to 103 atoms): 349 to 717 s each on 16 vCPUs (AMD EPYC, Intel Xeon)."]}